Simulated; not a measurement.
{"material": "amorphous Al₀.₈B₀.₂O₁.₅ on GaN", "family": "amorphous insulators on GaN and silicon carbide", "design": {"channel": "GaN", "host": "Al", "guest": "B", "share": 0.2, "nitrogen": 0}, "what": "one cell of amorphous Al₀.₈B₀.₂O₁.₅", "formula": "Al40B10O75", "method": "Quenched from the melt with the learned potential PET-MAD, which also gave the vibrations, and relaxed with its cell in r²SCAN (our DFT code). The gap with vibrations is from one snapshot, so its difference from the gap at rest is noisy. A gap is at Γ. It passes over one filled level for every 20 anions, and up to as many empty ones that are spread over fewer than ten atoms. Our DFT code is version 0.2.0, and VASP is version 6.6.1, in our patched build r10. PET-MAD gives forces in two ways, as the gradient of its energy and by a quicker direct prediction, which needn't agree with it. This cell was quenched with the gradient, and the glasses in the method's own check against measurements with the direct forces. The optical permittivity is from r²SCAN in VASP.", "check_against_measurements": {"summary": "Barriers for holes were compared with 18 photoemission values from three groups, mostly of simple oxides on GaN. A change of insulator within one group's values was 0.63 eV off, against 1.03 eV for predicting no change, but among the metal oxides alone it was hardly better than predicting no change. Barriers for electrons failed the same check (1.6 eV off, no better than no change), and oxynitrides, the interface's own dipole and the other properties are unchecked.", "properties": {"barrier for holes": {"bar": "missed, with an error in a change of 0.63 eV, where 0.5 was allowed and predicting no change gives 1.03", "least_change_taken_as_resolved": "0.65 eV"}}, "failed": {"barrier for electrons": "an error in a change of 1.63 eV, against a bar of 0.50 and 1.60 for predicting no change"}}, "known_limit": "Against 12 measured cases on GaN and SiC, ten of this method's conduction edges were within about 0.8 eV, as often high as low. MgO's was about 3 eV too low, and that of an oxide of Al and Ti 1.5 eV too high. So a change in the barrier for electrons between insulators was no better than predicting none.", "caveats": ["By our own rule, a cell is partly crystallised if its cations' strongest Bragg peak is over half a perfect crystal's. Glassy ones have 0.15 to 0.4 of it, and some lie between.", "The hybrid's gaps of these glasses can miss those of real films by about 2 eV either way. Silica's is 9.9 eV against a measured 8.9 (Afanas'ev and Stesmans, 2000), and MgO's barriers on GaN are 2.3 eV for holes and 0.1 for electrons, against a measured 1.2 and 2.8 (Supardan and colleagues, 2019)."], "quench_ps": 13.8, "partly_crystallised": false, "density_g_cm3": 2.688, "optical_permittivity_zz": 2.526, "gap_ev": {"r2scan": 4.477, "hse06": 5.579, "dielectric_dependent_pbe0": 7.792, "dielectric_dependent_pbe0_with_vibrations": 7.41}, "cations": {"Al": {"anions_around": 4.4, "median_bond_angstrom": 1.796}, "B": {"anions_around": 3.1, "median_bond_angstrom": 1.398}}, "largest_force_left_ev_angstrom": 0.055, "structure_from_learned_potential": {"lattice_angstrom": [[11.414, 0.0, 0.0], [0.0, 11.414, 0.0], [0.0, 0.0, 11.414]], "sites_fractional": [["B", 0.2114, 0.8414, 0.1631], ["O", 0.9703, 0.2968, 0.3905], ["O", 0.3543, 0.1065, 0.1212], ["O", 0.5385, 0.1185, 0.4815], ["O", 0.242, 0.6136, 0.6642], ["O", 0.3446, 0.8569, 0.177], ["O", 0.5748, 0.3128, 0.5514], ["Al", 0.6084, 0.9898, 0.5114], ["O", 0.0823, 0.6534, 0.4382], ["O", 0.6439, 0.5034, 0.0442], ["O", 0.0205, 0.2533, 0.81], ["O", 0.9549, 0.9451, 0.3478], ["O", 0.257, 0.581, 0.2908], ["O", 0.2031, 0.2841, 0.4252], ["Al", 0.3528, 0.9337, 0.8065], ["O", 0.6795, 0.7562, 0.6347], ["Al", 0.1428, 0.628, 0.9727], ["Al", 0.5578, 0.2575, 0.2349], ["B", 0.7428, 0.5315, 0.1068], ["B", 0.5561, 0.7642, 0.6097], ["O", 0.8496, 0.8709, 0.7871], ["Al", 0.9842, 0.7062, 0.5309], ["Al", 0.1988, 0.4714, 0.1974], ["Al", 0.591, 0.928, 0.9236], ["Al", 0.1996, 0.7065, 0.3654], ["B", 0.3423, 0.4763, 0.0593], ["Al", 0.6369, 0.6788, 0.996], ["O", 0.1135, 0.3557, 0.2088], ["O", 0.1414, 0.7389, 0.8625], ["Al", 0.4705, 0.154, 0.026], ["Al", 0.6676, 0.9913, 0.2535], ["Al", 0.8348, 0.9409, 0.9347], ["O", 0.492, 0.8758, 0.826], ["O", 0.4396, 0.2097, 0.891], ["B", 0.4527, 0.1523, 0.7869], ["B", 0.8678, 0.2697, 0.435], ["Al", 0.4471, 0.9876, 0.175], ["O", 0.8622, 0.6093, 0.5498], ["O", 0.2849, 0.8552, 0.6878], ["O", 0.1531, 0.9575, 0.1249], ["Al", 0.876, 0.1217, 0.1166], ["O", 0.9926, 0.6136, 0.0249], ["Al", 0.9771, 0.9153, 0.7091], ["O", 0.3792, 0.0723, 0.7459], ["B", 0.592, 0.6289, 0.3735], ["O", 0.1664, 0.1006, 0.333], ["Al", 0.9143, 0.728, 0.0991], ["O", 0.513, 0.8714, 0.5623], ["O", 0.5441, 0.2782, 0.082], ["O", 0.9532, 0.0056, 0.5939], ["Al", 0.0845, 0.2414, 0.3044], ["Al", 0.0408, 0.1222, 0.8909], ["O", 0.7182, 0.0122, 0.6139], ["Al", 0.9425, 0.5441, 0.8929], ["Al", 0.4709, 0.7582, 0.2008], ["O", 0.3582, 0.4331, 0.1735], ["O", 0.0866, 0.5047, 0.8561], ["O", 0.7721, 0.0108, 0.1454], ["O", 0.1616, 0.8287, 0.2782], ["Al", 0.0764, 0.9985, 0.2622], ["O", 0.4137, 0.4649, 0.9707], ["O", 0.8013, 0.4622, 0.1811], ["Al", 0.8444, 0.0213, 0.4901], ["Al", 0.7201, 0.5096, 0.8156], ["O", 0.9989, 0.1257, 0.2068], ["O", 0.7689, 0.2325, 0.731], ["O", 0.218, 0.3633, 0.6687], ["O", 0.8208, 0.2645, 0.1184], ["Al", 0.6984, 0.0948, 0.7386], ["Al", 0.2656, 0.1395, 0.4452], ["O", 0.9568, 0.4073, 0.6736], ["O", 0.9491, 0.8492, 0.0072], ["O", 0.5226, 0.008, 0.0335], ["O", 0.6094, 0.3921, 0.8386], ["O", 0.0431, 0.7824, 0.6509], ["Al", 0.2795, 0.3608, 0.5342], ["O", 0.3144, 0.7443, 0.4675], ["O", 0.3786, 0.235, 0.5313], ["Al", 0.8472, 0.4619, 0.5829], ["O", 0.7963, 0.3692, 0.4717], ["Al", 0.3488, 0.8771, 0.5451], ["O", 0.8737, 0.7965, 0.4548], ["O", 0.8415, 0.4244, 0.8865], ["Al", 0.2355, 0.058, 0.0368], ["O", 0.7139, 0.967, 0.3993], ["O", 0.2302, 0.5269, 0.0516], ["O", 0.6406, 0.6392, 0.8468], ["B", 0.7795, 0.3419, 0.1922], ["O", 0.6985, 0.3104, 0.2798], ["Al", 0.1127, 0.8672, 0.9538], ["O", 0.5593, 0.1765, 0.7271], ["O", 0.7727, 0.6482, 0.0842], ["Al", 0.3994, 0.4913, 0.3211], ["O", 0.3578, 0.4877, 0.4787], ["O", 0.7057, 0.8215, 0.9469], ["Al", 0.0989, 0.3886, 0.7503], ["O", 0.4885, 0.6705, 0.6133], ["O", 0.8483, 0.6271, 0.8045], ["O", 0.512, 0.7112, 0.0674], ["O", 0.5, 0.3628, 0.334], ["O", 0.5493, 0.1034, 0.2425], ["O", 0.6358, 0.5335, 0.4279], ["O", 0.4912, 0.6268, 0.3018], ["O", 0.7211, 0.4543, 0.6704], ["Al", 0.6355, 0.3209, 0.7008], ["Al", 0.752, 0.7072, 0.5004], ["O", 0.7013, 0.027, 0.8741], ["Al", 0.1808, 0.7388, 0.7144], ["Al", 0.5476, 0.3956, 0.977], ["O", 0.2613, 0.9428, 0.9324], ["Al", 0.8846, 0.3156, 0.7829], ["O", 0.9084, 0.7634, 0.2474], ["O", 0.1541, 0.1636, 0.9774], ["O", 0.551, 0.8857, 0.2379], ["B", 0.9134, 0.8338, 0.3407], ["O", 0.3168, 0.0033, 0.4782], ["O", 0.0575, 0.9736, 0.8314], ["B", 0.4965, 0.2176, 0.525], ["Al", 0.75, 0.7486, 0.792], ["Al", 0.6431, 0.3806, 0.4203], ["O", 0.9081, 0.0831, 0.9665], ["O", 0.1721, 0.7611, 0.0722], ["Al", 0.3512, 0.6204, 0.5632], ["O", 0.6476, 0.7306, 0.3927], ["O", 0.8194, 0.1651, 0.4503]]}, "structure_after_r2scan": {"lattice_angstrom": [[11.369, -0.132, -0.05], [-0.132, 11.194, -0.206], [-0.05, -0.206, 11.595]], "sites_fractional": [["B", 0.2128, 0.842, 0.1609], ["O", 0.9568, 0.3137, 0.3567], ["O", 0.3589, 0.1102, 0.1201], ["O", 0.5279, 0.1042, 0.4799], ["O", 0.2272, 0.6072, 0.6552], ["O", 0.3458, 0.8582, 0.1765], ["O", 0.5782, 0.3077, 0.5412], ["Al", 0.6099, 0.9806, 0.5039], ["O", 0.0772, 0.6598, 0.4305], ["O", 0.6475, 0.4966, 0.0249], ["O", 0.0254, 0.2486, 0.8073], ["O", 0.9599, 0.9428, 0.3569], ["O", 0.2596, 0.5891, 0.2874], ["O", 0.1711, 0.272, 0.4524], ["Al", 0.3501, 0.9319, 0.8153], ["O", 0.6741, 0.7519, 0.6379], ["Al", 0.1436, 0.6239, 0.9732], ["Al", 0.5614, 0.266, 0.234], ["B", 0.7388, 0.5311, 0.0975], ["B", 0.5505, 0.7627, 0.613], ["O", 0.8481, 0.8698, 0.7881], ["Al", 0.982, 0.7107, 0.5269], ["Al", 0.2044, 0.4739, 0.1932], ["Al", 0.5921, 0.9291, 0.9214], ["Al", 0.1979, 0.7129, 0.3645], ["B", 0.3462, 0.4752, 0.056], ["Al", 0.6327, 0.6755, 0.9903], ["O", 0.1408, 0.3452, 0.2188], ["O", 0.1391, 0.7344, 0.8645], ["Al", 0.4755, 0.1545, 0.0286], ["Al", 0.6717, 0.9974, 0.2516], ["Al", 0.8352, 0.9397, 0.935], ["O", 0.4889, 0.8732, 0.8274], ["O", 0.4613, 0.2197, 0.8966], ["B", 0.4586, 0.1556, 0.7914], ["B", 0.8736, 0.2808, 0.4281], ["Al", 0.4504, 0.9903, 0.1729], ["O", 0.8636, 0.6135, 0.5616], ["O", 0.2823, 0.8492, 0.6976], ["O", 0.152, 0.9565, 0.1234], ["Al", 0.8802, 0.1234, 0.1186], ["O", 0.992, 0.6093, 0.0257], ["Al", 0.9767, 0.914, 0.7129], ["O", 0.3746, 0.0758, 0.7649], ["B", 0.5894, 0.6463, 0.3786], ["O", 0.1793, 0.0993, 0.3231], ["Al", 0.9124, 0.7276, 0.0962], ["O", 0.5082, 0.8731, 0.5709], ["O", 0.5497, 0.2829, 0.0852], ["O", 0.9535, 0.9995, 0.5989], ["Al", 0.0838, 0.239, 0.3073], ["Al", 0.0432, 0.1238, 0.8946], ["O", 0.7193, 0.0083, 0.6072], ["Al", 0.9431, 0.54, 0.8922], ["Al", 0.4704, 0.7574, 0.1978], ["O", 0.3653, 0.44, 0.1697], ["O", 0.0886, 0.5012, 0.858], ["O", 0.7729, 0.0117, 0.1429], ["O", 0.1627, 0.8329, 0.2753], ["Al", 0.0788, 0.9919, 0.2638], ["O", 0.4127, 0.4574, 0.9664], ["O", 0.7916, 0.47, 0.1798], ["Al", 0.8492, 0.0242, 0.4941], ["Al", 0.7187, 0.5045, 0.818], ["O", 0.0001, 0.1195, 0.2123], ["O", 0.7699, 0.2271, 0.7226], ["O", 0.2314, 0.3594, 0.6764], ["O", 0.8278, 0.2683, 0.1231], ["Al", 0.6964, 0.0884, 0.7341], ["Al", 0.2516, 0.1351, 0.453], ["O", 0.9638, 0.4028, 0.6733], ["O", 0.9489, 0.848, 0.0059], ["O", 0.5251, 0.0077, 0.0332], ["O", 0.6067, 0.3868, 0.827], ["O", 0.0407, 0.7803, 0.6533], ["Al", 0.272, 0.3594, 0.5356], ["O", 0.3097, 0.7475, 0.4718], ["O", 0.3764, 0.2386, 0.5076], ["Al", 0.8534, 0.4641, 0.5912], ["O", 0.8004, 0.3781, 0.4722], ["Al", 0.343, 0.8798, 0.5592], ["O", 0.8666, 0.7866, 0.4472], ["O", 0.8426, 0.4165, 0.8807], ["Al", 0.2334, 0.0625, 0.0431], ["O", 0.7196, 0.9797, 0.3942], ["O", 0.232, 0.5233, 0.0497], ["O", 0.636, 0.6362, 0.8418], ["B", 0.783, 0.3469, 0.1956], ["O", 0.7044, 0.3136, 0.284], ["Al", 0.1112, 0.8659, 0.9565], ["O", 0.5574, 0.1712, 0.7208], ["O", 0.7687, 0.6509, 0.0784], ["Al", 0.3988, 0.4956, 0.3195], ["O", 0.347, 0.4863, 0.4716], ["O", 0.7039, 0.8231, 0.9463], ["Al", 0.1067, 0.3844, 0.7504], ["O", 0.4795, 0.667, 0.6131], ["O", 0.8465, 0.6245, 0.812], ["O", 0.5105, 0.7004, 0.0688], ["O", 0.507, 0.3765, 0.3329], ["O", 0.553, 0.1092, 0.2421], ["O", 0.6499, 0.5544, 0.4302], ["O", 0.4933, 0.6322, 0.3038], ["O", 0.7246, 0.4526, 0.6704], ["Al", 0.6383, 0.3158, 0.691], ["Al", 0.7446, 0.6949, 0.5028], ["O", 0.7005, 0.0291, 0.8696], ["Al", 0.1739, 0.7332, 0.718], ["Al", 0.5423, 0.3792, 0.9619], ["O", 0.2607, 0.9435, 0.939], ["Al", 0.8894, 0.3085, 0.7768], ["O", 0.9074, 0.7655, 0.2423], ["O", 0.1546, 0.1686, 0.9844], ["O", 0.5539, 0.8881, 0.234], ["B", 0.9111, 0.8309, 0.3411], ["O", 0.2871, 0.0035, 0.5079], ["O", 0.0589, 0.9723, 0.8356], ["B", 0.4939, 0.2128, 0.5114], ["Al", 0.7468, 0.7443, 0.7899], ["Al", 0.6488, 0.392, 0.4203], ["O", 0.9101, 0.0848, 0.969], ["O", 0.1736, 0.7576, 0.0715], ["Al", 0.3401, 0.6204, 0.5609], ["O", 0.6349, 0.7532, 0.4102], ["O", 0.848, 0.1735, 0.4666]]}, "run_times": ["r²SCAN and HSE06 on the channel's crystal in our DFT code (4 atoms): 11 s on 16 vCPUs (Intel Xeon).", "melt and quench of the insulator on the channel with PET-MAD, 10 runs (302 atoms): 842 to 2,410 s each on 16 vCPUs (AMD EPYC, Intel Xeon).", "r²SCAN relaxation of the stack in our DFT code, 10 runs (392 atoms): 344 to 1,268 s each on 16 vCPUs (AMD EPYC, Intel Xeon).", "melt, quench and vibrations of the glass with PET-MAD, on its energy's gradient, 6 runs (125 atoms): 3,114 to 3,451 s each on 4 vCPUs (Intel Xeon).", "r²SCAN relaxation of the glass in our DFT code, 6 runs (125 atoms): 137 to 640 s each on 16 vCPUs (AMD EPYC, Intel Xeon).", "levels of the glass in our DFT code, once with HSE06 and twice with dielectric-dependent PBE0, 6 runs (125 atoms): 153 to 411 s each on 16 vCPUs (AMD EPYC, Intel Xeon)."]}